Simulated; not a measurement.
{"formula": "Fe5Zn3", "space_group": "Pmm2", "property": "Bader charges", "method": {"name": "r²SCAN, with Bader's analysis of the density", "program": "our DFT code", "known_error": "In our tests on over 100 crystals, our DFT code's and VASP's mean charges of an element differed by 0.01 e in the median, and by about 0.3 e at most, in perchlorates, where our DFT code's match a calculation with all the electrons."}, "notes": ["A Bader charge is not an oxidation state: in a salt it's usually smaller, and in an alloy it also counts how the atoms share the space.", "Our own script averages the atoms' charges, and gives any maximum of the density on a bond between two like atoms of a non-metal or metalloid to those atoms.", "Electrons between the atoms, as in an electride, count as an atom's unless the density has a maximum there.", "The remaining notes are on the crystal's structure and ground state.", "r²SCAN puts the magnetic metals Cr, Fe and Co too low in energy beside many of their compounds, so one that has been made can seem unstable, most of all where that element is among its competing phases.", "r²SCAN can give a metal moments that are too large, or that the real one lacks, and can choose the wrong order."], "caution": "The crystal's structure or ground state is in some doubt; see the notes after the results.", "structure": {"cell": {"a": 3.322, "b": 5.454, "c": 5.528}, "sites": [["Fe", "1a", 0, 0, 0.0031], ["Fe", "1a", 0, 0, 0.4792], ["Fe", "1b", 0, 0.5, 0], ["Fe", "2h", 0.5, 0.2468, 0.2361], ["Zn", "1b", 0, 0.5, 0.484], ["Zn", "2h", 0.5, 0.2466, 0.7424]], "relaxed_in": "r²SCAN", "starting_structure": "a calculated one from the Alexandria database"}, "values": {"mean_charges_e": {"Fe": 0.05, "Zn": -0.09}, "mean_basin_volumes_Å3": {"Fe": 12.3, "Zn": 12.9}}, "ground_state": {"method": "r²SCAN", "program": "our DFT code", "energy_above_hull_meV_per_atom": 46, "magnetic_order": "ferromagnetic"}, "notes_on_the_results": {"notes": ["The remaining notes are on the crystal's structure and ground state.", "The crystal's relaxation moved far from the starting structure.", "Another structure of this formula, one from Alexandria in space group Cmmm, lies 25 meV per atom below the crystal."]}, "run_times": {"this_property": ["Our DFT code, r²SCAN single point with Bader charges (8 atoms, 924 k-points, spin-polarised): 87 s on 16 vCPUs (Intel Xeon)."]}}